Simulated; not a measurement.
{"formula": "SrLaBi", "space_group": "I4/mmm", "property": "relaxed structure and formation energy", "method": {"name": "r²SCAN+rVV10", "program": "dft"}, "notes": ["A learned potential took the relaxation's first steps, and DFT finished it. No distortion of lower symmetry was looked for, except any that an order of spins or orbitals brings, so the crystal may be unstable against one.", "The values with spin–orbit coupling rest on a further run, with no atom moved and the spins started along c. All the others leave it out. In our tests on four compounds of Pb, formation energies lay 0.12 eV per atom below measured enthalpies on average without the coupling, and 0.03 below with it.", "The hull is built from a list of measured and predicted phases of these elements, in the same method. Most of those were relaxed by a learned potential and then loosely by DFT, which in a few left the potential's cell as it was.", "Without spin–orbit coupling, which lowers free atoms of Tl, Pb, Bi and Po, the cohesive energy is too high.", "The states at the Fermi level are averaged over about 0.1 eV."], "caution": "Some of these results are doubtful; see the notes after them.", "values": {"formation_energy_eV_per_atom": -0.944, "energy_above_hull_meV_per_atom": 12, "cohesive_energy_eV_per_atom": 3.85, "band_gap_eV": 0.0, "states_at_fermi_level_per_eV_per_atom": 0.67, "unenhanced_sommerfeld_coefficient_mJ_per_K2_per_mol_of_atoms": 1.57, "density_g_per_cm3": 6.68, "volume_Å3_per_atom": 36.09, "magnetic_order": "ferromagnetic", "kind_of_order_is_decided_in_this_method": false, "net_moment_μB_per_formula_unit": 0.65, "formation_energy_with_spin_orbit_eV_per_atom": -0.923, "band_gap_with_spin_orbit_eV": 0.0, "states_at_fermi_level_with_spin_orbit_per_eV_per_atom": 0.67, "dimensions_of_bonding": 3, "is_polar": false, "nearest_neighbours_Å": {"La–La": 3.43, "Sr–Bi": 3.45}, "neighbours": {"Sr": "5 Bi (1 at 3.45 and 4 at 3.51 Å), 4 La at 4.07 Å and 4 Sr at 4.36 Å", "La": "4 La at 3.43 Å, 4 Bi at 3.49 Å and 4 Sr at 4.07 Å [distorted cuboctahedron]", "Bi": "5 Sr (1 at 3.45 and 4 at 3.51 Å) and 4 La at 3.49 Å"}, "lowest_mixture_of_other_formulas": [{"formula": "Sr5Bi3", "space_group": "P6_3/mcm", "share_of_atoms": 0.533, "formation_energy_eV_per_atom": -1.096, "structure_is_from": "the Materials Project"}, {"formula": "La2Bi", "space_group": "I4/mmm", "share_of_atoms": 0.4, "formation_energy_eV_per_atom": -0.93, "structure_is_from": "the Materials Project"}, {"formula": "La", "share_of_atoms": 0.067}], "energy_above_that_mixture_meV_per_atom": 12}, "structure": {"cell": {"a": 4.844, "c": 18.458}, "sites": [["Sr", "4e", 0, 0, 0.1771], ["La", "4c", 0, 0.5, 0], ["Bi", "4e", 0, 0, 0.3641]], "relaxed_in": "r²SCAN+rVV10", "before_relaxation": {"source": "a calculated one, made by putting other elements into a structure from the Materials Project or the Crystallography Open Database and relaxing it with the learned potential PET-OMat", "space_group": "I4/mmm", "cell": {"a": 4.905, "c": 18.51}, "sites": [["Sr", "4e", 0, 0, 0.1757], ["La", "4c", 0, 0.5, 0], ["Bi", "4e", 0, 0, 0.3643]]}}, "notes_on_the_results": {"notes": ["Another state ties with parallel spins, which are shown by convention.", "The formation energy is relative to fcc Sr (ferromagnetic in r²SCAN+rVV10, unlike the real metal; the moments lower that metal by about 8 meV per Sr atom), double hcp La and rhombohedral Bi.", "Another structure of this formula, one from Alexandria in space group P4/nmm, lies 22 meV per atom above the crystal.", "The magnetic order is undecided, since the lowest states are too close to rank with confidence. DFT often gives a metal weak moments that the real one lacks, so this one's may not be real."], "on_the_method": {"known_error": "On compounds with a large volume per atom in our tests, it missed measured formation enthalpies by 0.06 eV per atom and volumes by 1.7% on average. Its competing phases and elements may have used any of our builds. Put on one zero, their energies agreed within 0.13 meV per atom in nine of ten, but about one magnetic run in fifty ended in another state."}}, "run_times": {"relaxation_and_ground_state": ["The learned potential PET-MAD, first guess at the structure, which DFT may not use (6 atoms): 16 s on 4 vCPUs (Intel Xeon).", "r²SCAN+rVV10 single point, 9 runs: from 10 s (6 atoms, 144 k-points, light settings) to 37 s (12 atoms, 72 k-points, spin-polarised, light settings) on 4 vCPUs (AMD EPYC), summing to 3.1 min.", "r²SCAN+rVV10 single point, 5 runs (spin-polarised, light settings): from 9 s (12 atoms, 72 k-points) to 24 s (24 atoms, 36 k-points) on 16 vCPUs (AMD EPYC), summing to 64 s.", "r²SCAN+rVV10 relaxation, 6 runs: from 11 s (6 atoms, 243 k-points, 6 steps) to 26 s (12 atoms, 200 k-points, spin-polarised, 4 steps) on 16 vCPUs (AMD EPYC), summing to 96 s.", "r²SCAN+rVV10 single point, 2 runs (6 atoms, 144 k-points, spin-polarised, light settings): 54 to 69 s each on 4 vCPUs (AMD EPYC).", "r²SCAN+rVV10 single point with band energies (6 atoms, 400 k-points, bands at 127 k-points, spin-polarised): 15 s on 16 vCPUs (AMD EPYC).", "r²SCAN+rVV10 single point with density of states (6 atoms, 147 k-points, 1,176-point k-mesh for the density of states, spin-polarised): 14 s on 16 vCPUs (AMD EPYC).", "r²SCAN+rVV10+SOC single point with density of states (6 atoms, 147 k-points, 1,176-point k-mesh for the density of states): 39 s on 16 vCPUs (AMD EPYC).", "Together these used 82 vCPU-minutes."]}}